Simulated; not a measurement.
{"formula": "PbCuScSeS2", "space_group": "Cmcm", "property": "relaxed structure and formation energy", "method": {"name": "r²SCAN", "program": "dft", "known_error": "On compounds other than oxides and halides in our tests, it missed measured formation enthalpies by 0.06 eV per atom and volumes by 1.6% on average. Its competing phases and elements may have used any of our builds. Put on one zero, their energies agreed within 0.13 meV per atom in nine of ten, but about one magnetic run in fifty ended in another state."}, "notes": ["A learned potential took the relaxation's first steps, and DFT finished it. No distortion of lower symmetry was looked for, except any that an order of spins or orbitals brings, so the crystal may be unstable against one.", "The values with spin–orbit coupling rest on a further run, with no atom moved. All the others leave it out. In our tests on four compounds of Pb, formation energies lay 0.12 eV per atom below measured enthalpies on average without the coupling, and 0.03 below with it.", "The hull is built from a list of measured and predicted phases of these elements, in the same method. Most of those were relaxed by a learned potential and then loosely by DFT, which in a few left the potential's cell as it was.", "In our tests the cohesive energies of 22 transition metals missed by 0.4 eV per atom on average, and a compound carries its elements' errors in proportion.", "Without spin–orbit coupling, which lowers free atoms of Tl, Pb, Bi and Po, the cohesive energy is too high.", "Our list of phases has no other structure of this formula, so none was compared.", "r²SCAN puts Cu's and Ag's filled d levels too high, so such a compound's gap is typically 0.6 to 1.1 eV too narrow, and can close.", "With spin–orbit coupling a gap in r²SCAN is usually too narrow, so it needn't be nearer the real one than the gap without."], "values": {"formation_energy_eV_per_atom": -1.156, "energy_above_hull_meV_per_atom": 64, "cohesive_energy_eV_per_atom": 4.35, "band_gap_eV": 0.98, "gap_is_direct": false, "least_direct_gap_eV": 1.39, "density_g_per_cm3": 6.0, "volume_Å3_per_atom": 21.15, "magnetic_order": "none", "formation_energy_with_spin_orbit_eV_per_atom": -1.113, "band_gap_with_spin_orbit_eV": 0.76, "least_direct_gap_with_spin_orbit_eV": 1.34, "dimensions_of_bonding": 3, "is_polar": false, "nearest_neighbours_Å": {"Cu–S": 2.28, "Cu–Se": 2.46, "Sc–S": 2.62, "Pb–S": 3.05}, "neighbours": {"Pb": "6 S (4 at 3.05 and 2 at 3.60 Å), 2 Se at 3.07 Å and 2 Cu at 3.25 Å", "Cu": "2 S at 2.28 Å, 2 Se at 2.46 Å, 4 Sc at 3.20 Å and 2 Pb at 3.25 Å [CuS₂Se₂ tetrahedron, angles 103 to 115°]", "Sc": "4 S at 2.62 Å, 2 Se at 2.74 Å and 4 Cu at 3.20 Å [ScS₄Se₂ octahedron, angles 86 to 94°]", "Se": "2 Cu at 2.46 Å (103° apart), 2 Sc at 2.74 Å and 2 Pb at 3.07 Å", "S": "1 Cu at 2.28 Å, 2 Sc at 2.62 Å and 3 Pb (2 at 3.05 and 1 at 3.60 Å)"}, "shortest_distances_of_other_pairs_Å": {"Pb–Pb": 3.84, "Cu–Cu": 3.84, "Sc–Sc": 3.84, "Pb–Sc": 3.99}, "lowest_mixture_of_other_formulas": [{"formula": "CuScS2", "space_group": "P3m1", "share_of_atoms": 0.667, "formation_energy_eV_per_atom": -1.493, "structure_is_from": "the Materials Project"}, {"formula": "PbSe", "space_group": "Fm-3m", "share_of_atoms": 0.333, "formation_energy_eV_per_atom": -0.676, "structure_is_from": "the Materials Project"}], "energy_above_that_mixture_meV_per_atom": 64}, "structure": {"cell": {"a": 3.835, "b": 13.128, "c": 10.079}, "sites": [["Pb", "4c", 0, 0.2353, 0.25], ["Cu", "4c", 0, 0.5355, 0.25], ["Sc", "4a", 0, 0, 0], ["Se", "4c", 0, 0.9183, 0.25], ["S", "8f", 0, 0.3714, 0.5595]], "relaxed_in": "r²SCAN", "before_relaxation": {"source": "a calculated one from the Open Quantum Materials Database", "space_group": "Cmcm", "cell": {"a": 3.833, "b": 13.182, "c": 10.081}, "sites": [["Pb", "4c", 0, 0.2344, 0.25], ["Cu", "4c", 0, 0.5382, 0.25], ["Sc", "4a", 0, 0, 0], ["Se", "4c", 0, 0.9187, 0.25], ["S", "8f", 0, 0.37, 0.5567]]}}, "notes_on_the_results": {"notes": ["Through its 2 Se and 6 S, Pb shares faces with 2 Pb, edges with 4 Pb, 3 Cu and 6 Sc, and corners with 4 Cu and 4 Sc. Through its 2 Se and 2 S, Cu shares edges with 3 Pb and 4 Sc, and corners with 4 Pb and 2 Cu (Cu–Se–Cu 103°). Through its 2 Se and 4 S, Sc shares edges with 6 Pb, 4 Cu and 2 Sc, and corners with 4 Pb and 2 Sc (Sc–Se–Sc 134°).", "The formation energy is relative to fcc Pb, fcc Cu, hcp Sc (ferromagnetic in r²SCAN, unlike the real metal; the moments lower that metal by about 40 meV per Sc atom), trigonal Se and orthorhombic S₈.", "No moments survive from a start with parallel spins.", "The band gap is indirect, from the zone-boundary point k = (0, 1, 0) to a point near k = (0.38, 1, 0). The least direct gap lies at the zone-boundary point k = (0, 1, 0). Here k is in the reciprocal axes of the conventional cell."]}, "run_times": {"relaxation_and_ground_state": ["The learned potential PET-MAD, first guess at the structure, which DFT may not use (12 atoms): 9 s on 4 vCPUs (Intel Xeon).", "r²SCAN single point, 2 runs (12 atoms): 14 s (81 k-points) and 20 s (48 k-points, spin-polarised) on 4 vCPUs (Intel Xeon).", "r²SCAN relaxation, 2 runs (12 atoms): 14 s (160 k-points, 2 steps) and 15 s (96 k-points, 7 steps) on 16 vCPUs (Intel Xeon).", "r²SCAN single point with band energies (12 atoms, 96 k-points, bands at 100 k-points): 15 s on 16 vCPUs (Intel Xeon).", "r²SCAN single point with band energies, 3 runs (12 atoms, 96 k-points): from 19 s (bands at 10 k-points) to 31 s (bands at 41 k-points) on 4 vCPUs (Intel Xeon), summing to 74 s.", "r²SCAN+SOC single point with band energies, 2 runs (12 atoms, 81 k-points): 16 s (bands at 12 k-points) and 16 s (with a search for the band edges over many further k-points) on 16 vCPUs (Intel Xeon).", "Together these used 28 vCPU-minutes."]}}